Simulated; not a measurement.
{"formula": "PtGeSe4", "space_group": "C2/m", "property": "orbital make-up of the electronic states", "method": {"name": "r²SCAN+rVV10, with Löwdin's projections of the states", "program": "our DFT code", "known_error": "In our tests on 61 crystals, our DFT code and VASP agreed within 0.05 eV on a centre and 1 point on a share nine times in ten, but another choice of orbitals often changes a share by 10 to 60% of itself, and typically moves a centre by 0.1 eV, or by 0.3 for an early metal's d and 0.7 for a metal's p."}, "notes": ["Our DFT code projects the states on free atoms' orbitals, made orthogonal by Löwdin's method, and our own script averages over energy, so counts and shares are approximate.", "A shell's centre is the mean energy of the middle 80% of its filled states, over all its element's atoms, and its marks are the means around their 10% and 90% points. Its count includes its share of the bonds, so a formally empty shell has one too.", "Energies are from the valence-band top, and states are counted down to −12 eV, or −17 for Ge 4s, Ge 4p and Se 4p. A shell may have gaps between its marks, so its centre is a mean and needn't be a level. Weight in a distant band can pull a mark far out, and the centre too.", "The shares of the highest filled and the lowest empty state are means over any states that are degenerate with them. Those within 0.3 eV can differ, since a flatter band nearby can outweigh that state.", "The rest of the states lies in shells that aren't named, such as most elements' outer s, or in no orbital, as between the atoms. Most metals' empty p shells aren't projected on, so their neighbours' counts and shares take in part of that weight.", "These states are calculated without spin–orbit coupling, which would split Pt 5d and Se 4p."], "caution": "The crystal's structure or ground state is in some doubt; see the notes after the results.", "values": {"filled_shells": {"Pt 5d": {"electrons_per_atom": 8.4, "centre_eV": -4.29, "lower_mark_eV": -5.9, "upper_mark_eV": -2.1}, "Ge 4s": {"electrons_per_atom": 1.4, "centre_eV": -9.14, "lower_mark_eV": -14.7, "upper_mark_eV": -5.2}, "Ge 4p": {"electrons_per_atom": 2.3, "centre_eV": null, "lower_mark_eV": null, "upper_mark_eV": -1.9}, "Se 4p": {"electrons_per_atom": 4.3, "centre_eV": -3.15, "lower_mark_eV": -6.4, "upper_mark_eV": -0.8}}, "shares_within_0.3_eV_of_the_valence_band_top_percent": {"Se 4p": 92, "Pt 5d": 3, "Ge 4p": 2, "the rest": 2}, "shares_within_0.3_eV_of_the_conduction_band_bottom_percent": {"Se 4p": 61, "Pt 5d": 19, "Ge 4s": 12, "Ge 4p": 2, "the rest": 6}, "shares_of_the_highest_filled_state_percent": {"Se 4p": 96, "Ge 4p": 2, "the rest": 2}, "shares_of_the_lowest_empty_state_percent": {"Se 4p": 58, "Ge 4s": 23, "Pt 5d": 11, "the rest": 7}}, "structure": {"cell": {"a": 11.786, "b": 3.66, "c": 6.29, "beta": 100.46}, "sites": [["Pt", "2a", 0, 0, 0], ["Ge", "2d", 0, 0.5, 0.5], ["Se", "4i", 0.124, 0, 0.368], ["Se", "4i", 0.382, 0, 0.1223]], "relaxed_in": "r²SCAN+rVV10", "starting_structure": "a calculated one from the Alexandria database"}, "ground_state": {"method": "r²SCAN+rVV10", "program": "our DFT code", "energy_above_hull_meV_per_atom": 0, "magnetic_order": "none"}, "notes_on_the_results": {"notes": ["Part of Ge 4p lies far down, among the s bands, which pull its lower mark down to −13.8 eV, and can pull its centre too, which comes out at −5.91 eV, so neither is given as a value.", "The remaining notes are on the crystal's structure and ground state.", "At its size, the gap in r²SCAN+rVV10 is typically 20 to 40% too narrow, by our tests, and can be under half the real one."]}, "run_times": {"this_property": ["Our DFT code, r²SCAN+rVV10 single point with density of states (6 atoms, 405 k-points, 2,304-point k-mesh for the density of states): 25 s on 16 vCPUs (AMD EPYC)."]}}